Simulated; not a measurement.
{"title": "Co-reactant's ligand exchange, on hydroxylated monoclinic HfO₂(-111), with 2.3 terminal OH and 2.3 bridging OH per nm²: first MoO₂Cl₂ binds at O–H and loses Cl as HCl; and in this step H₂O replaces the grafted group's Cl with OH, releasing HCl", "sort": "co-reactant's ligand exchange", "process": "Steps of this sort occur in a co-reactant's half-cycle of atomic layer deposition. These molecules and this surface are one of many combinations that were calculated for comparison, and need not be a working process.", "equation": "O–MoO₂Cl* + H₂O → O–MoO₂(OH)* + HCl", "notation": "A star marks what is bound to the surface. The atoms before a grafted atom count the surface's hydrogens that its ligands have taken, and it may be bonded to more.", "surface": "hydroxylated monoclinic HfO₂(-111), with 2.3 terminal OH and 2.3 bridging OH per nm², carrying the product of O–H* + MoO₂Cl₂ → O–MoO₂Cl* + HCl. Its Mo atom is bonded to two O of the face's own", "molecules": ["MoO₂Cl₂, dichlorodioxomolybdenum", "H₂O, water", "HCl, hydrogen chloride"], "series": [{"series": "on several surfaces: first MoO₂Cl₂ binds at X–H and loses Cl as HCl; and in this step H₂O replaces the grafted group's Cl with OH, releasing HCl", "what_changes": "the surface", "here": "hydroxylated monoclinic HfO₂(-111), with 2.3 terminal OH and 2.3 bridging OH per nm²"}, {"series": "on hydroxylated monoclinic HfO₂(-111), with 2.3 terminal OH and 2.3 bridging OH per nm²: first a precursor of Mo binds at O–H and loses Cl as HCl; and in this step H₂O replaces the grafted group's Cl with OH, releasing HCl", "what_changes": "the rest of the precursor", "here": "MoO₂Cl₂"}], "method": {"slab": "The slab was cut from the bulk crystal, with 3 trilayers, of which the lowest is held. Water was split on it, at places that were sought with the learned potential PET-MAD and ranked in r²SCAN+rVV10. Its back has the same ending, which is held too. The cell has r²SCAN+rVV10's own lattice constants. A terminal OH can lean over to bridge two Hf at almost no change of energy, so an adsorbate can move it. On the like face of ZrO₂ every OH is bridging. For this record DFT relaxed all but the 45 held atoms of the slab's 129 (Hf₃₆MoH₁₁O₈₀Cl), in a periodic cell of 11.87 by 12.09 Å at 114° (1.31 nm²) that is 27.5 Å high.", "dft": "Plane-wave PAW DFT in our DFT code, with a cutoff of 540 eV (around which the plane waves fade out), the Γ point alone, Gaussian smearing of 0.01 eV and a dipole correction. Each gas is one molecule in a box, at the same cutoff. Structures were converged on r²SCAN+rVV10's own forces, to 0.03 eV/Å unless a doubt says otherwise, by our optimiser, in which a learned potential only chooses the next point. Each energy is then a single point with a search for lower electronic states, magnetic ones included. The values in HSE06-D3(BJ), rev-vdW-DF2, RPBE and ωB97M-V are such single points on r²SCAN+rVV10's structures, and not those methods' own minima or saddles. RPBE has no dispersion term, so can put a state that dispersion binds, as it does a large adsorbed molecule, far too high.", "search": "Paths were searched with the potential PET-MAD (PET-MAD-S 1.6, learned from r²SCAN without spin), with D3(BJ) added. From 1 choice of reacting atoms it relaxed 222 poses with the bonds half made, tried to climb from 32 of them to saddles, and drove the bonds from 20 other starts, and found 52 paths, repeats included. A second learned potential made 146 further searches for saddles and relaxed 200 poses of the adsorbed gas. 4 of the lowest paths were then tried in DFT. The record gives one that runs downhill from the gas if there is one, and otherwise the lowest, preferring those without side reactions. Each saddle has a negative curvature in DFT, and was followed down on both sides. A lower path, or another reaction altogether, may exist. Any barrier between the gas and the path's start wasn't searched for in DFT.", "zero_point_terms": "They are harmonic, from the vibrations of 9 atoms at and around the reacting bonds, with all the others held. Each is for r²SCAN+rVV10's own states, and needn't suit a method whose value is between others.", "warnings": "The optimiser's points go through the program's interface for dynamics, which can warn of a trajectory's energy whenever the search jumps to an unrelated structure. A real change of electronic state at a given structure shows against its single point, and is then listed as a doubt."}, "known_errors": ["This sort of step missed our check against measurements. Against 4 measured apparent activation energies, of silanes with silica's OH and of water with Al–CH₃, with zero-point terms added, r²SCAN+rVV10 was off by 0.27 eV on average (31% of their mean size), and too low in 2. On the same structures the error was 0.26 eV (30%) in HSE06-D3(BJ), 0.28 eV (33%) in rev-vdW-DF2, 0.48 eV (56%) in RPBE. Of 5 differences over 0.3 eV between those cases, r²SCAN+rVV10 had the right sign in 3, and was off by 0.45 eV (55%) on average. One reference was measured in supercritical CO₂, and one is our slope through two measured rates. No barrier of a metal precursor, or on a nitride, was checked. As a rough test of energies, one molecule's ligand exchanges in r²SCAN+rVV10 released this share of a whole cycle's measured heat, which includes the film's condensation: 72% for Al₂O₃.", "In 97 random steps of this kind, searched with one potential, a second search with twice the tries found a path more than 0.1 eV lower, or one with no barrier, in 16, where barriers averaged 0.9 eV. Three slower ones hadn't ended, and neither search can find a mechanism that wasn't among its routes.", "On our structures, mostly of non-metals, VASP's single points repeated 133 of r²SCAN+rVV10's barriers to 0.008 eV on average (1% of their mean size), and 159 reaction energies to 0.012 eV (1%). A finer k-mesh moved such values by under 0.01 eV on average (under 1%), and by 0.17 eV at most.", "Energies are electronic ones, extrapolated to no smearing, with no zero-point, thermal or entropy terms and no spin–orbit coupling. They hold for this slab and coverage, and the slab's size wasn't varied for this case."], "doubts": ["Some of these results are doubtful; see the notes after them."], "reacting_bonds": {"site_and_mechanism": "at the grafted Mo, with the molecule's hydrogen going straight to the Cl", "bonds_to_form": ["H131–Cl129", "Mo126–O130"], "bonds_to_break": ["O130–H131"], "bonds_free_to_break_or_stay": ["Mo126–Cl129"]}, "outcome": "One saddle was found on the path.", "values": [{"quantity": "barrier", "definition": "The energy of the saddle less that of the adsorbed complex. The path itself starts 0.79 eV above the latter, and no barrier between those two was calculated.", "eV": {"r²SCAN+rVV10": 1.77, "HSE06-D3(BJ)": 1.75, "rev-vdW-DF2": 1.65, "RPBE": 1.51, "ωB97M-V": 1.81}, "agreement": "The slab's 4 methods with dispersion span 0.16 eV, or 9% of r²SCAN+rVV10's value.", "zero_point_term_to_add_eV": {"r²SCAN+rVV10": -0.11}}, {"quantity": "saddle's energy from the gas", "definition": "The energy of the saddle less that of the reactants apart. It's negative where the saddle lies below the gas's level.", "eV": {"r²SCAN+rVV10": 0.3, "HSE06-D3(BJ)": 0.36, "rev-vdW-DF2": 0.37, "RPBE": 0.75, "ωB97M-V": 0.39}, "agreement": "The slab's 4 methods with dispersion agree on the sign, and span 0.09 eV, or 30% of r²SCAN+rVV10's value. RPBE, without dispersion, has the same sign as r²SCAN+rVV10.", "zero_point_term_to_add_eV": {"r²SCAN+rVV10": 0.0}}, {"quantity": "reverse barrier", "definition": "The energy of the saddle less that of the path's end.", "eV": {"r²SCAN+rVV10": 0.3, "HSE06-D3(BJ)": 0.33, "rev-vdW-DF2": 0.33, "RPBE": 0.44, "ωB97M-V": 0.41}, "agreement": "The slab's 4 methods with dispersion span 0.11 eV, or 37% of r²SCAN+rVV10's value.", "zero_point_term_to_add_eV": {"r²SCAN+rVV10": 0.02}}, {"quantity": "adsorption energy", "definition": "The energy of the adsorbed complex less that of the reactants apart. It's negative where the gas binds, before it reacts. Only places near the reacting sites were searched.", "eV": {"r²SCAN+rVV10": -1.48, "HSE06-D3(BJ)": -1.38, "rev-vdW-DF2": -1.28, "RPBE": -0.76, "ωB97M-V": -1.42}, "agreement": "The slab's 4 methods with dispersion agree on the sign, and span 0.20 eV, or 14% of r²SCAN+rVV10's value. RPBE, without dispersion, has the same sign as r²SCAN+rVV10.", "zero_point_term_to_add_eV": {"r²SCAN+rVV10": 0.11}}, {"quantity": "reaction energy", "definition": "The energy of the products apart less that of the reactants apart. It's negative where the step releases energy. The surface after was relaxed from this path's end, and may not be in its lowest form.", "eV": {"r²SCAN+rVV10": 0.28, "HSE06-D3(BJ)": 0.34, "rev-vdW-DF2": 0.27, "RPBE": 0.31, "ωB97M-V": 0.24}, "agreement": "The slab's 4 methods with dispersion agree on the sign, and span 0.10 eV, or 36% of r²SCAN+rVV10's value. RPBE, without dispersion, has the same sign as r²SCAN+rVV10.", "zero_point_term_to_add_eV": {"r²SCAN+rVV10": -0.08}}, {"quantity": "reaction energy before anything leaves", "definition": "The energy of the path's end less that of the reactants apart.", "eV": {"r²SCAN+rVV10": 0.0, "HSE06-D3(BJ)": 0.03, "rev-vdW-DF2": 0.04, "RPBE": 0.31, "ωB97M-V": -0.02}, "agreement": "The slab's 4 methods with dispersion lie on both sides of zero, and span 0.06 eV.", "zero_point_term_to_add_eV": {"r²SCAN+rVV10": -0.02}}, {"quantity": "desorption energy of what leaves", "definition": "The energy of the products apart less that of the path's end. It includes the surface's relaxation afterwards, and no barrier to it was searched for.", "eV": {"r²SCAN+rVV10": 0.28, "HSE06-D3(BJ)": 0.31, "rev-vdW-DF2": 0.23, "RPBE": 0.0, "ωB97M-V": 0.26}, "agreement": "The slab's 4 methods with dispersion agree on the sign, and span 0.08 eV, or 29% of r²SCAN+rVV10's value.", "zero_point_term_to_add_eV": {"r²SCAN+rVV10": -0.06}}], "rate_constants": {"about": "log₁₀ of rates in s⁻¹ over one saddle at one site, by harmonic transition-state theory. Each takes its method's energies, and r²SCAN+rVV10's quantum vibrations of the atoms that the zero-point terms cover, with those under 50 cm⁻¹ raised to that. The spread is that of the methods with dispersion. It isn't the whole error, since tunnelling, other paths, anharmonic motion and the other atoms' entropy are left out. None is given where a barrier is too low for the theory, or from a molecule that the method binds by under 3kT. They haven't been checked against measurements, and aren't rates of growth or etching.", "tables": [{"of": "From the gas over the saddle. It's for a free site and an ideal gas at 1 Torr, and holds while adsorbed molecules mostly desorb again. None is given where they would mostly fill the site.", "rates": [{"celsius": 300, "log10_per_second": {"r²SCAN+rVV10": null, "HSE06-D3(BJ)": null, "rev-vdW-DF2": -0.9, "RPBE": -4.2, "ωB97M-V": null}}, {"celsius": 400, "log10_per_second": {"r²SCAN+rVV10": 0.1, "HSE06-D3(BJ)": -0.4, "rev-vdW-DF2": -0.4, "RPBE": -3.3, "ωB97M-V": -0.6}, "spread_in_decades": 0.7}]}, {"of": "From the adsorbed complex over the saddle. The molecule can desorb instead, so this doesn't rank gases by how readily they react.", "rates": [{"celsius": 100, "log10_per_second": {"r²SCAN+rVV10": -9.4, "HSE06-D3(BJ)": -9.1, "rev-vdW-DF2": -7.7, "RPBE": -5.9, "ωB97M-V": -10.0}, "spread_in_decades": 2.3}, {"celsius": 200, "log10_per_second": {"r²SCAN+rVV10": -4.6, "HSE06-D3(BJ)": -4.3, "rev-vdW-DF2": -3.3, "RPBE": -1.9, "ωB97M-V": -5.0}, "spread_in_decades": 1.7}, {"celsius": 300, "log10_per_second": {"r²SCAN+rVV10": -1.5, "HSE06-D3(BJ)": -1.2, "rev-vdW-DF2": -0.4, "RPBE": 0.8, "ωB97M-V": -1.8}, "spread_in_decades": 1.4}, {"celsius": 400, "log10_per_second": {"r²SCAN+rVV10": 0.7, "HSE06-D3(BJ)": 0.9, "rev-vdW-DF2": 1.7, "RPBE": 2.7, "ωB97M-V": 0.5}, "spread_in_decades": 1.2}]}, {"of": "Backwards from the path's end over the saddle. The molecule can desorb instead, so this doesn't rank gases by how readily they react.", "rates": [{"celsius": 100, "log10_per_second": {"r²SCAN+rVV10": 7.8, "HSE06-D3(BJ)": 7.3, "rev-vdW-DF2": 7.3, "RPBE": null, "ωB97M-V": 6.2}, "spread_in_decades": 1.6}, {"celsius": 200, "log10_per_second": {"r²SCAN+rVV10": 8.6, "HSE06-D3(BJ)": 8.2, "rev-vdW-DF2": 8.3, "RPBE": null, "ωB97M-V": 7.4}, "spread_in_decades": 1.2}, {"celsius": 300, "log10_per_second": {"r²SCAN+rVV10": 9.1, "HSE06-D3(BJ)": 8.8, "rev-vdW-DF2": 8.9, "RPBE": null, "ωB97M-V": 8.1}, "spread_in_decades": 1.0}, {"celsius": 400, "log10_per_second": {"r²SCAN+rVV10": 9.5, "HSE06-D3(BJ)": 9.3, "rev-vdW-DF2": 9.3, "RPBE": null, "ωB97M-V": 8.6}, "spread_in_decades": 0.9}]}]}, "notes": ["A separate search over sites and conformers found no product of this equation alone that lies more than 0.05 eV below this path's."], "states": {"about": "All of these are r²SCAN+rVV10's, unless a key names another method. An atom's number is its place in the cell, and a bonded neighbour is any atom within about 1.3 times the sum of the covalent radii, which at a saddle can be a mere contact. Energies count from the surface before the step, with any arriving gas far away. An imaginary wavenumber is from DFT's curvature along a direction that the optimiser's model gave, so its size is a lower limit. Stiff vibrations are the harmonic ones above 1300 cm⁻¹, of the atoms around the reacting bonds alone. A slab's gap and edges are those of the whole thin slab at its k-points, surface states and underside included, so they aren't the material's own. Where a molecule has no bound empty level, its LUMO is a state of its box. The dipole is the whole cell's, and is positive where its positive end is on top.", "in_order": [{"state": "the surface before the step", "is": "a minimum", "lengths_Å": {"Mo126–Cl129": 2.27}, "bonded_neighbours_Å": {"Mo126": "O127 1.75, O128 1.77, O121 1.78, O109 2.16, Cl129 2.27", "Cl129": "Mo126 2.27"}, "bader_charges_e": {"Mo126": 2.67, "Cl129": -0.5}, "gap_eV": {"r²SCAN+rVV10": 2.73, "HSE06-D3(BJ)": 3.78}, "band_edges_from_the_vacuum_eV": {"r²SCAN+rVV10": {"highest_filled": -7.3, "lowest_empty": -4.58}, "HSE06-D3(BJ)": {"highest_filled": -8.04, "lowest_empty": -4.26}}, "dipole_e_Å": -0.2}, {"state": "the arriving gas", "is": "a molecule of H₂O", "lengths_Å": {"O130–H131": 0.96}, "stiff_vibrations_per_cm": [1642, 3811, 3913], "bonded_neighbours_Å": {"O130": "H131 0.96, H132 0.96", "H131": "O130 0.96"}, "bader_charges_e": {"O130": -1.13, "H131": 0.57}, "homo_lumo_gap_eV": {"r²SCAN+rVV10": 7.22, "HSE06-D3(BJ)": 7.97}}, {"state": "the adsorbed complex", "is": "a minimum off the path, the lowest that was found with the gas whole, which may lie at another site", "energy_eV": -1.48, "lengths_Å": {"O130–H131": 1.03, "O130–Hf108": 2.23, "H131–O123": 1.55}, "stiff_vibrations_per_cm": [1659, 2580, 3770], "bonded_neighbours_Å": {"Hf108": "O95 2.07, O82 2.07, O87 2.13, O115 2.16, O110 2.19, O130 2.23, O113 2.25", "O123": "H125 0.96, Hf99 2.07", "O130": "H132 0.97, H131 1.03, Hf108 2.23", "H131": "O130 1.03"}, "bader_charges_e": {"Hf108": 2.76, "O123": -1.26, "O130": -1.25, "H131": 0.66, "sum over the atoms from the gas": 0.02}, "gap_eV": {"r²SCAN+rVV10": 2.65, "HSE06-D3(BJ)": 3.7}, "dipole_e_Å": -0.09, "other_bonds_since_the_reactants": "Hf108–O130 formed"}, {"state": "the path's start", "is": "a minimum", "energy_eV": -0.69, "lengths_Å": {"H131–Cl129": 2.95, "Mo126–O130": 2.39, "O130–H131": 0.96, "Mo126–Cl129": 2.29}}, {"state": "the saddle", "is": "a saddle", "energy_eV": 0.3, "lengths_Å": {"H131–Cl129": 1.68, "Mo126–O130": 2.07, "O130–H131": 1.1, "Mo126–Cl129": 3.2}, "angles_deg": {"O130–H131–Cl129": 155, "Mo126–Cl129–H131": 50, "H131–O130–Mo126": 98, "Cl129–Mo126–O130": 57}, "imaginary_wavenumber_per_cm": 155, "stiff_vibrations_per_cm": [1761, 3801], "bonded_neighbours_Å": {"Mo126": "O127 1.75, O121 1.77, O128 1.77, O109 2.07, O130 2.07", "Cl129": "H131 1.68", "O130": "H132 0.96, H131 1.10, Mo126 2.07", "H131": "O130 1.10, Cl129 1.68"}, "bader_charges_e": {"Mo126": 2.75, "Cl129": -0.69, "O130": -1.2, "H131": 0.59}, "gap_eV": {"r²SCAN+rVV10": 2.35, "HSE06-D3(BJ)": 3.3}, "dipole_e_Å": -0.05}, {"state": "the path's end", "is": "a minimum", "energy_eV": 0.0, "lengths_Å": {"H131–Cl129": 1.3, "Mo126–O130": 1.91, "O130–H131": 1.88, "Mo126–Cl129": 3.86}, "stiff_vibrations_per_cm": [2647, 3822], "bonded_neighbours_Å": {"Mo126": "O127 1.76, O121 1.78, O128 1.78, O130 1.91, O109 2.12", "Cl129": "H131 1.30", "O130": "H132 0.96, Mo126 1.91", "H131": "Cl129 1.30"}, "bader_charges_e": {"Mo126": 2.77, "Cl129": -0.38, "O130": -1.14, "H131": 0.36}, "gap_eV": {"r²SCAN+rVV10": 2.92, "HSE06-D3(BJ)": 4.01}, "dipole_e_Å": 0.1}, {"state": "the surface after the step", "is": "a minimum", "lengths_Å": {"Mo126–O130": 1.87}, "stiff_vibrations_per_cm": [3830], "bonded_neighbours_Å": {"Mo126": "O127 1.76, O121 1.79, O128 1.79, O130 1.87, O109 2.15", "O130": "H132 0.96, Mo126 1.87"}, "bader_charges_e": {"Mo126": 2.78, "O130": -1.11}, "gap_eV": {"r²SCAN+rVV10": 3.1, "HSE06-D3(BJ)": 4.19}, "band_edges_from_the_vacuum_eV": {"r²SCAN+rVV10": {"highest_filled": -6.83, "lowest_empty": -3.73}, "HSE06-D3(BJ)": {"highest_filled": -7.58, "lowest_empty": -3.4}}, "dipole_e_Å": 0.14}, {"state": "the leaving gas", "is": "a molecule of HCl", "lengths_Å": {"H131–Cl129": 1.28}, "stiff_vibrations_per_cm": [2970], "bonded_neighbours_Å": {"Cl129": "H131 1.28", "H131": "Cl129 1.28"}, "bader_charges_e": {"Cl129": -0.29, "H131": 0.29}, "homo_lumo_gap_eV": {"r²SCAN+rVV10": 7.77, "HSE06-D3(BJ)": 8.29}}]}, "structures": {"about": "Positions in Å of the reacting groups and the atoms that hold them, with the vacuum along +z. The slab is periodic in its plane, so two bonded atoms may be printed a cell apart. The minima and saddles are r²SCAN+rVV10's.", "the path's start": "O109 -1.56 8.92 15.27; O121 -3.61 8.82 16.80; Mo126 -1.93 8.86 17.41; O127 -1.28 7.26 17.06; O128 -1.37 10.54 17.09; Cl129 -2.50 8.85 19.62; O130 0.26 8.91 18.37; H131 0.29 9.61 19.03; H132 0.76 9.28 17.59", "the saddle": "O109 -1.60 8.93 15.30; O121 -3.64 9.03 16.76; Mo126 -1.98 8.86 17.34; O127 -1.12 7.36 17.12; O128 -1.18 10.44 17.26; Cl129 -3.82 6.78 18.94; O130 -2.21 8.93 19.39; H131 -2.94 8.11 19.49; H132 -2.45 9.74 19.86", "the path's end": "O109 -1.59 8.94 15.28; O121 -3.63 8.89 16.80; Mo126 -1.95 8.88 17.37; O127 -1.16 7.33 17.12; O128 -1.22 10.49 17.20; Cl129 -4.34 6.59 19.36; O130 -2.17 8.86 19.27; H131 -3.45 7.52 19.56; H132 -2.21 9.66 19.80"}, "notes_on_the_results": {"doubts": ["The path's start lies 0.79 eV above the adsorbed complex. No path up to it was converged, so a higher saddle may lie there. Or a much easier way may start from that complex.", "In the adsorbed complex, from which the barrier counts, the gas is bonded to Hf108 and not to the reacting site. It binds there by 1.48 eV in r²SCAN+rVV10, so much of that value may be its release, and not the reaction's own barrier."]}, "run_times": ["search for the lowest product with the learned potential PET-MAD and D3(BJ), 2 runs (131 to 132 atoms): 318 to 602 s each on 16 vCPUs (AMD EPYC).", "first guesses at the step's saddles with the learned potential PET-MAD and D3(BJ), 2 runs (131 to 132 atoms): 373 to 561 s each on 16 vCPUs (AMD EPYC).", "relaxations with a learned potential, and not DFT, 3 runs (129 to 132 atoms): 30 to 44 s each on one shared H100.", "checks of the proposed structures with the learned potential PET-MAD and D3(BJ), 3 runs (131 to 132 atoms): 40 to 239 s each on 8 vCPUs (AMD EPYC, Intel Xeon).", "r²SCAN+rVV10 relaxation in our DFT code, with the learned potential PET-MAD choosing the steps, 13 runs (126 to 132 atoms): 44 to 302 s each on 16 vCPUs (AMD EPYC, Intel Xeon).", "r²SCAN+rVV10 single point in our DFT code, with a search for lower electronic states, 16 runs (126 to 132 atoms): 99 to 296 s each on 16 vCPUs (AMD EPYC, Intel Xeon).", "r²SCAN+rVV10 relaxation of a molecule in our DFT code, with the learned potential PET-MAD choosing the steps, 3 runs (2 to 5 atoms): 12 to 24 s each on 8 vCPUs (AMD EPYC, Intel Xeon).", "r²SCAN+rVV10 single point of a molecule in our DFT code, with a search for lower electronic states, 3 runs (2 to 5 atoms): 15 to 44 s each on 8 vCPUs (AMD EPYC, Intel Xeon).", "search for the step's paths with the learned potential PET-MAD and D3(BJ) (132 atoms): 4,325 s on 16 vCPUs (AMD EPYC).", "searches for saddles and their ends with a learned potential, and not DFT, 3 runs (132 atoms): 24 to 204 s each on one shared H100.", "turning groups about their bonds, with no energies: 2 s on 4 vCPUs (AMD EPYC).", "r²SCAN+rVV10 search for saddles and their ends in our DFT code, with the learned potential PET-MAD choosing the steps (132 atoms): 849 s on 16 vCPUs (AMD EPYC).", "rev-vdW-DF2 single point of a molecule in our DFT code, with a search for lower electronic states, 2 runs (2 to 3 atoms): 11 to 18 s each on 8 vCPUs (AMD EPYC, Intel Xeon).", "RPBE single point of a molecule in our DFT code, with a search for lower electronic states, 2 runs (2 to 3 atoms): 6 to 10 s each on 8 vCPUs (AMD EPYC, Intel Xeon).", "HSE06-D3(BJ) single point of a molecule in our DFT code, with a search for lower electronic states, 2 runs (2 to 3 atoms): 12 to 15 s each on 8 vCPUs (AMD EPYC, Intel Xeon).", "ωB97M-V single point of a molecule in our DFT code, with a search for lower electronic states, 2 runs (2 to 3 atoms): 34 to 52 s each on 8 vCPUs (AMD EPYC, Intel Xeon).", "rev-vdW-DF2 single point in our DFT code, with a search for lower electronic states (129 atoms): 73 s on 16 vCPUs (AMD EPYC).", "RPBE single point in our DFT code, with a search for lower electronic states (129 atoms): 72 s on 16 vCPUs (AMD EPYC).", "HSE06-D3(BJ) single point in our DFT code, with a search for lower electronic states (129 atoms): 24 s on one H200.", "ωB97M-V single point in our DFT code, with a search for lower electronic states (129 atoms): 66 s on one H200.", "rev-vdW-DF2 single points on 4 structures in our DFT code, with a search for lower electronic states (132 atoms): 327 s on 16 vCPUs (AMD EPYC).", "RPBE single points on 4 structures in our DFT code, with a search for lower electronic states (132 atoms): 281 s on 16 vCPUs (AMD EPYC).", "HSE06-D3(BJ) single points on 4 structures in our DFT code, with a search for lower electronic states (132 atoms): 77 s on one H200.", "ωB97M-V single points on 4 structures in our DFT code, with a search for lower electronic states (132 atoms): 218 s on one H200.", "r²SCAN+rVV10 force constants by finite differences in our DFT code, 5 runs (129 to 132 atoms): 528 to 939 s each on 16 vCPUs (AMD EPYC).", "r²SCAN+rVV10 force constants by finite differences in our DFT code, 2 runs (2 to 3 atoms): 35 to 47 s each on 8 vCPUs (AMD EPYC, Intel Xeon)."]}